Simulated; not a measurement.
{"formula": "Ba3CuSn3", "space_group": "C2/m", "property": "Mössbauer parameters", "of": {"nucleus": "119Sn"}, "method": {"name": "r²SCAN", "program": "dft", "known_error": "In our tests its isomer shifts missed 27 measured ones by 0.12 mm/s on average, and its splittings were typically a quarter off, and too large for tin(II)."}, "notes": ["The parameters are for atoms at rest. Velocities are for the γ ray of 23.87 keV. The splitting has the sign of eQVzz, for the excited level's tabulated quadrupole moment Q of −132 mb (Stone, IAEA, INDC(NDS)-0833, 2021). A site's number counts its element's sites in the structure's order.", "The isomer shift is against CaSnO₃ or SnO₂, from the density at the nucleus by a straight line that is fitted to the measured shifts of 27 sites. How well it ranks similar crystals hasn't been tested.", "Spin–orbit coupling is left out, which can move the gradients at and beside Sn. In our tests it moved some heavy elements' by next to nothing, and Bi's in Bi₂Se₃ by over half.", "Where the asymmetry is near 1, the signs and Vzz's axis say little."], "caution": "The crystal's structure or ground state is in some doubt; see the notes after the results.", "structure": {"cell": {"a": 12.744, "b": 4.938, "c": 16.751, "beta": 109.19}, "sites": [["Ba", "4i", 0.0493, 0, 0.2738], ["Ba", "4i", 0.1727, 0, 0.5809], ["Ba", "4i", 0.3126, 0, 0.8982], ["Cu", "4i", 0.4165, 0, 0.1286], ["Sn", "4i", 0.0593, 0, 0.9406], ["Sn", "4i", 0.3431, 0, 0.2653], ["Sn", "4i", 0.4624, 0, 0.5753]], "relaxed_in": "r²SCAN", "starting_structure": "a guess, made by putting other elements into a known structure and scaling its cell"}, "values": {"sites": {"Sn1": {"isomer_shift_mm_per_s": 1.98, "quadrupole_splitting_mm_per_s": -0.47, "Vzz_1e21_V_per_m2": 5.57, "asymmetry": 0.38, "Vzz_axis": "towards a neighbouring Sn"}, "Sn2": {"isomer_shift_mm_per_s": 2.01, "quadrupole_splitting_mm_per_s": -1.5, "Vzz_1e21_V_per_m2": 17.8, "asymmetry": 0.32, "Vzz_axis": "towards a neighbouring Sn"}, "Sn3": {"isomer_shift_mm_per_s": 2.03, "quadrupole_splitting_mm_per_s": 1.51, "Vzz_1e21_V_per_m2": -16.4, "asymmetry": 0.84, "Vzz_axis": "along b"}}, "mean_isomer_shift_mm_per_s": 2.0}, "ground_state": {"method": "r²SCAN", "program": "dft", "energy_above_hull_meV_per_atom": 91, "magnetic_order": "none"}, "notes_on_the_results": {"notes": ["By Löwdin's projections, Sn1's valence shell holds 1.42 s and 3.10 p electrons, of which the p orbital along the axis of Vzz holds 0.90 electrons, and the two across it 1.10 each on average; Sn2's valence shell holds 1.43 s and 3.08 p electrons, of which the p orbital along the axis of Vzz holds 0.83 electrons, and the two across it 1.12 each on average; Sn3's valence shell holds 1.38 s and 2.92 p electrons, of which the p orbital along the axis of Vzz holds 1.13 electrons, and the two across it 0.90 each on average. These counts move charge from anions to cations, so they compare only between sites with like neighbours, and to about 0.03 electron. In our tests such counts followed large changes of a gradient, but not always those of about 10%. In a few test crystals an s electron was worth about +3.6 mm/s of shift, and a p electron −0.4.", "The remaining notes are on the crystal's structure and ground state.", "The crystal's relaxation moved far from the starting structure."]}, "run_times": {"this_property": ["r²SCAN single point with electric field gradients, 2 runs (14 atoms): 12 s (200 k-points) and 45 s (432 k-points) on 16 vCPUs.", "r²SCAN single point (14 atoms, 200 k-points): 44 s on 16 vCPUs (Intel Xeon).", "Together these used 27 vCPU-minutes."]}}